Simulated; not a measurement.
{"formula": "Li2SnSe3", "space_group": "Cc", "property": "point defect", "of": {"defect": "Sn vacancy"}, "method": {"name": "HSE06 supercell at one k-point, with the atoms held where r²SCAN+rVV10 left them after a search in PBEsol, and corrected for its size", "program": "VASP 6.6.1, with our DFT code for the band gap and the permittivities, and pydefect 0.10.1 for the correction", "known_error": "This sort of defect wasn't checked systematically, but donors' levels deeper than 0.1 eV were 0.3 eV from measured ones on average, and anion vacancies' 0.5 eV."}, "notes": ["Charges from +2 to −4 were calculated, in a supercell of 48 atoms whose images lie 10.6 Å apart. There, at one mean-value k-point, away from Γ, VASP relaxed 52 defect structures with PBEsol, and then, with r²SCAN+rVV10, the best at each charge that the defect held. A relaxation stops, often at its first step in the second functional, once it is predicted to gain under 4 meV more in the first or 8 meV in the second, and that gain is counted. One that runs out of steps may have up to 50 meV left. The size correction (after Kumagai and Oba) uses a static permittivity of 7.1 to 9.6 by axis.", "The remaining notes are on the crystal's structure and ground state.", "The gap in r²SCAN+rVV10 is typically 20 to 30% too narrow, by our tests."], "caution": "Some of these results are doubtful; see the notes after them.", "structure": {"cell": {"a": 12.522, "b": 7.21, "c": 7.826, "beta": 120.98}, "sites": [["Li", "4a", 0, 0.0658, 0], ["Li", "4a", 0.1739, 0.4123, 0.5264], ["Sn", "4a", 0.3172, 0.0852, -0.0068], ["Se", "4a", 0.1235, 0.0972, 0.3746], ["Se", "4a", 0.2921, 0.4174, 0.897], ["Se", "4a", 0.4575, 0.0797, 0.3828]], "relaxed_in": "r²SCAN+rVV10", "starting_structure": "a measured one from the Crystallography Open Database"}, "values": {"host_band_gap_eV": 2.21, "stable_charges": [2, 1, 0, -2], "transition_levels": [{"charges": "+2/+1", "above_valence_band_eV": 0.72, "below_conduction_band_eV": 1.49}, {"charges": "+1/0", "above_valence_band_eV": 0.88, "below_conduction_band_eV": 1.33}, {"charges": "0/-2", "above_valence_band_eV": 1.61, "below_conduction_band_eV": 0.6}]}, "ground_state": {"method": "r²SCAN+rVV10", "program": "our DFT code", "energy_above_hull_meV_per_atom": 0, "magnetic_order": "none"}, "notes_on_the_results": {"notes": ["VASP then ran HSE06 on five of the defect's structures and on the perfect cell, with the atoms held. Those are the states that were stable in r²SCAN or might become so, and the hybrid hasn't tested any other charge. The valence-band top is the perfect cell's highest level, moved by r²SCAN's step from its k-point to the true top, and the gap of 2.2 eV is HSE06's by our DFT code. These values leave out spin–orbit coupling, which narrows the ground state's gap by 0.07 eV.", "As the Fermi level rises through the gap, the defect's charge goes from +2 to +1, then 0, then −2. (+2/+1) lies 0.72 eV above the valence-band top and 1.49 eV below the conduction-band bottom. (+1/0) lies 0.88 eV above the valence-band top and 1.33 eV below the conduction-band bottom. (0/−2) lies 1.61 eV above the valence-band top and 0.60 eV below the conduction-band bottom. It takes more than one electron at once (negative U), and there the charge −1 lies 0.39 eV higher.", "Counting from the valence-band top, the study from r²SCAN+rVV10's energies, in the same gap, has (+2/+1) at 0.46 eV; (+1/0) at 0.92 eV; (0/−2) at 1.47 eV.", "At a charge of −2, one Li atom nearby moves 2.5 Å towards the site, and then has 4 Se at 2.54 to 2.94 Å, while one other Li atom moves 2.4 Å towards the site, and two Se have formed a bond of 2.41 Å. At a charge of 0, one Se atom nearby moves 2.3 Å, into the empty site, and then has 2 Se at 2.36 Å. At a charge of +1, with one unpaired electron and 63% of the atoms' spin on two Se, one Se atom nearby moves 2.7 Å, into the empty site, and then has 3 Se at 2.33 to 2.66 Å. At a charge of +2, one Se atom nearby moves 2.1 Å, into the empty site, and then has 2 Se at 2.32 to 2.36 Å, while one other Se atom moves 1.9 Å, and 4 atoms have between them formed 3 Se–Se bonds of 2.32 to 2.37 Å.", "At a charge of +2, 0, −1 and −2 at least one starting structure didn't settle, or rearranged the whole cell, and is left out. At a charge of −2 or above, the vacancy's holes can bond the anions around it in many ways. So further starting structures brought those anions together, or moved one towards the empty site. The most promising new structures, if any, were also relaxed in r²SCAN+rVV10, and count where it finds them clearly lower. A still lower one isn't ruled out.", "At a charge of +1 it has in effect become Se on Sn's site beside a vacancy of Se. No barrier to that change was calculated, so a plain vacancy may persist, with other levels. Only the nearest neighbours are listed, so longer bonds may be left out.", "The charge +1 is stable by only 0.08 eV, which is within this method's error, so it may not be stable at all."]}, "run_times": {"this_property": ["Our DFT code, r²SCAN single point, 2 runs (12 atoms): 12 s (36 k-points) and 18 s (5×5×5 k-mesh) on 4 vCPUs (AMD EPYC 9R45).", "Our DFT code, r²SCAN single point with band energies, 3 runs (12 atoms): from 23 s (36 k-points, bands at 5 k-points) to 43 s (36 k-points, bands at 75 k-points) on 4 vCPUs (Intel Xeon), summing to 99 s.", "Our DFT code, HSE06 single point (12 atoms, 36 k-points): 84 s on 16 vCPUs (Intel Xeon).", "Our DFT code, r²SCAN DFPT Γ-point phonons, permittivity and Born charges with their ground state (12 atoms, 48 k-points, further k-points of its own for the field's response): 95 s on 16 vCPUs (AMD EPYC).", "pydefect, finite-size charge corrections, 50 runs: 1 to 4 s each on 4 vCPUs, summing to 1.9 min.", "Its runs, timed or not, include those on the perfect crystal, and the semilocal search for the defect's structures."]}}